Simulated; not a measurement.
{"step": "Ti(N(CH3)2)2Cl2* → Ti(N(CH3)2)Cl2* + N(CH3)2*", "covered_by": "Si*, 12 in the cell, or 8.8 a nm²", "face": "C54-TiSi₂(111)", "about": "Part of a network of reactions for the thermal atomic layer deposition of TiSi2 on itself. The slab was cut from the crystal at rev-vdW-DF2's lattice (a = 4.805, b = 8.267, c = 8.541 Å), and is 6.9 Å thick, with its lowest 42% of atoms held and Si outermost. In rev-vdW-DF2 it had the lowest surface energy of 26 endings of 9 low-index faces that aren't polar, each in its smallest cell, at chemical potentials midway between those of the film's equilibria with its two neighbouring solids. In rev-vdW-DF2's tests of this slab with Cl, CO and an adatom, a finer k-mesh than the energies' moved an energy of adsorption by up to 0.01 eV (1.1%), a wider cell (where the site was the same) by 0.006 eV (0.5%), and more held layers by 0.04 eV (3.5%), where the percentages are of those energies' mean size. The film is taken to be this form of the crystal, though it may grow in another, or be amorphous.", "method": "Plane-wave PAW DFT in our DFT code. rev-vdW-DF2 made the structures and vibrations, from starts that learned potentials proposed, and r²SCAN+rVV10, optB88-vdW and RPBE are single points on those structures. optB88-vdW is close kin to rev-vdW-DF2, so their agreement shows little. RPBE has no dispersion, so it binds large fragments too weakly, to the slab and to each other. A star marks what is adsorbed. Energies are electronic, with no zero-point energy unless they say so. PET-MAD ran with D3 dispersion. The slab is Ti24Si48, with its lowest 30 atoms held, in a cell of 1.36 nm² by 27.5 Å, with a dipole correction. Its k-mesh is 2×2 shifted for structures and 3×3 for energies, which are extrapolated from a Gaussian smearing of 0.2 eV. Each energy had a search for lower electronic states. rev-vdW-DF2's also tested for a magnet, and the other methods have spin only where it found one. In a bond or a structure the slab's atoms are marked (s) and the layer's (l), and z is from the slab's highest atom under the layer alone. Atoms count as bonded within 1.22 times the sum of their covalent radii plus 0.1 Å, and hollows of different stacking aren't told apart. Wavenumbers are with the slab held still, so by the reduced mass the stretch of a bond to one of its atoms is too low, by up to about half where that atom is much the lighter. The layer is held still too, so the stretch of a heavy atom's bond to one of its light atoms can be several times too low. The layer serves as the surface. Its atoms stay near their places in the lowest arrangement found in which all touch the slab, and none of the slab's moves by over about 1.8 Å. Each energy is taken against that layer alone. Whatever the equation names is added to the whole layer. Whether such a layer would form, or last at a process's temperature, isn't tested here. Each reactant and product is at its lowest found, in a cell of its own with the whole layer. But Ti(N(CH3)2)2Cl2* was sought by landing the free molecule, so a lower form may lie behind a barrier. A path may pass through such a form, and the values still count from the given one.", "the_layer_alone_in_rev-vdW-DF2": {"copies_by_their_bonds": {"Si to 4 Si and 2 Ti": 6, "Si to 2 Si and 1 Ti": 6}, "contacts_of_bonding_length_between_copies": {"Si–Si": 12}, "it_rebuilds_the_face": "It moves atoms of the slab by up to about 1.2 Å."}, "search": "The learned potential PET-MAD began 18 scans and 40 guesses with the bonds half made, and refined the lowest. DFT tried 1 of its lowest paths, and a lower one may exist. Moves between sites are taken to be faster than the step.", "known_errors": ["Against 15 barriers of small molecules on Ru, Rh, Ir and NiAl, derived from measurements (three are those of functionals that match molecular beams, one of them RPBE), the mean absolute error was 0.41 eV (46% of the mean size) in rev-vdW-DF2, 0.50 (55%) in r²SCAN+rVV10, 0.35 (39%) in optB88-vdW and 0.16 (18%) in RPBE. On average rev-vdW-DF2 put the 7 from the gas 0.56 eV (77%) too low, the 5 splittings on the surface 0.29 eV (31%) too low and the 3 recombinations 0.28 eV (22%) too high. In rev-vdW-DF2, 29 differences between them of over 0.2 eV (0.87 on average) were 58% off, and 86% had the right sign. So rev-vdW-DF2 missed our pass mark (0.2 eV and 25%, with differences under 50% off and 85% right in sign). RPBE met it. Trends between faces are barely tested. No measured case had a halogen, a precursor or a large ligand, or was on Mo or a silicide.", "In all 26 whole reactions that were checked against tabulated enthalpies (of metal halides, carbonyls and RuO₄), all four methods put the way from the gaseous precursor to the film too far uphill, by a mean 1.6 to 1.9 eV a molecule (47% to 57% of the mean size). Their spread doesn't show this error, and how it's shared among the steps is unknown.", "That check is of clean faces. Among spectators only two values were checked, water's binding among O on Ru and CO's barrier to burning among O on Rh (with 0.44 of a layer, against the measured 0.5), and the mean absolute error was 0.18 eV (20% of the mean size) in rev-vdW-DF2, 0.33 (37%) in r²SCAN+rVV10, 0.18 (21%) in optB88-vdW and 0.27 (30%) in RPBE. These are too few for a pass.", "A lower arrangement may exist. A fragment that is no step's reactant has seldom had such a start.", "Of 161 random states and tops on covered faces, a search twice as long from another seed found one lower by over 0.1 eV for 29 (18%), by 1.12 eV at most, and only a higher one for 25. It found one for 1 of the 2 that had none.", "In 14 random cases with no spin in the narrower cells, VASP's r²SCAN+rVV10 gave the saddles' heights over their two ends within 0.008 eV of this program's on average (1.0% of their mean size), and 0.04 eV at worst."], "outcome": "The top is a saddle that was converged on DFT's forces, with a negative curvature along its mode. DFT relaxations from its two sides gave the structures before and after it. Those could stop at 0.05 eV/Å, so either may be a shelf and no true minimum. It's the highest point of a path of several stages, not all of which DFT followed. The reactants are still whole on both sides of this saddle, so it only changes how they're bound. A further search went on from there towards the products, and its top lies 0.77 eV lower in rev-vdW-DF2.", "top_above_the_reactants_eV": {"covered": {"rev-vdW-DF2": 0.27, "r²SCAN+rVV10": 0.23, "optB88-vdW": 0.31, "RPBE": 0.35, "range": "0.12 eV, 41% of their mean size (0.08 eV without RPBE)"}, "clean": {"rev-vdW-DF2": 0.32, "r²SCAN+rVV10": 0.32, "optB88-vdW": 0.33, "RPBE": 0.22}}, "top_above_the_free_molecule_eV": {"covered": {"rev-vdW-DF2": -0.59, "r²SCAN+rVV10": -0.77, "optB88-vdW": -0.66, "RPBE": 1.18, "range": "1.95 eV, 244% of their mean size (0.18 eV without RPBE)", "signs": "differ, but only by RPBE's"}, "clean": {"rev-vdW-DF2": -1.42, "r²SCAN+rVV10": -1.52, "optB88-vdW": -1.49, "RPBE": 0.39}}, "rise_of_the_top_from_the_clean_face_eV": {"rev-vdW-DF2": 0.83, "r²SCAN+rVV10": 0.75, "optB88-vdW": 0.84, "RPBE": 0.79, "range": "0.09 eV, 11% of their mean size (0.09 eV without RPBE)", "signs": "agree"}, "rates": {"about": "By transition-state theory, at kT/h over the highest in free energy of the top and the two sides, with no tunnelling, diffusion or count of equivalent paths. Where two fragments meet, a constant is per site, and is to be multiplied by both coverages. The adsorbate's atoms vibrate harmonically on a rigid slab, with imaginary modes and those under 50 cm⁻¹ raised to that, which understates the entropy of what is loosely bound. They leave out the layer's own vibrations and the entropy of its arrangements. The products apart have no energy here, so no rise to them is counted.", "°C": [200, 300, 400], "forward": {"rev-vdW-DF2_zero_point_change_to_the_top_eV": 0.0, "rev-vdW-DF2_prefactor_over_the_top_at_300_°C_per_s": "7.8e+11", "log10_rate_constant_per_s": {"rev-vdW-DF2": [9.0, 9.5, 9.9], "r²SCAN+rVV10": [9.4, 9.9, 10.2], "optB88-vdW": [8.6, 9.2, 9.6], "RPBE": [8.2, 8.9, 9.3], "range": [1.2, 1.0, 0.9], "range_without_RPBE": [0.8, 0.7, 0.6]}}, "from_the_gas": {"about": "Of an ideal gas that is trapped at every collision, and then either leaves or takes this step, on 15 sites a nm².", "collisions_per_site_and_s_at_10_Pa": [5600.0, 5100.0, 4700.0], "log10_chance_per_collision": {"rev-vdW-DF2": [-1.9, -2.8, -3.4], "r²SCAN+rVV10": [-0.3, -1.3, -2.1], "optB88-vdW": [-1.2, -2.2, -2.9], "RPBE": [-20.8, -18.4, -16.6], "range": [20.5, 17.1, 14.5], "range_without_RPBE": [1.6, 1.5, 1.3]}}}, "in_rev-vdW-DF2": {"apart": {"Ti(N(CH3)2)2Cl2*": "N to 1 Si", "N(CH3)2*": "N to 1 Si"}, "along_the_path": {"before": {"eV_against_the_top_on_the_structures_mesh": -0.26, "parting_Ti1–N6_Å": 2.14, "bonded": "N to 1 Si"}, "top": {"eV_against_the_top_on_the_structures_mesh": 0.0, "parting_Ti1–N6_Å": 2.19, "bonded": "Ti to 2 Si; N to 1 Si; Cl to 1 Si"}, "after": {"eV_against_the_top_on_the_structures_mesh": -0.17, "parting_Ti1–N6_Å": 2.23, "bonded": "Ti to 2 Si; N to 1 Si; Cl to 1 Si"}}, "at_the_top": {"bonds_to_the_slab_Å": {"Ti1–Si(l)": [2.81, 3.1], "N6–Si(l)": [1.86], "Cl21–Si(l)": [2.41]}, "own_bonds_Å": {"Ti1–N6": 2.19, "C2–N6": 1.49, "N6–C7": 1.49, "Ti1–N15": 1.86, "C11–N15": 1.46, "N15–C16": 1.46, "Ti1–Cl20": 2.28, "Ti1–Cl21": 2.41}, "bader_charge_e": -0.42, "bader_charges_e": {"Ti1": 1.8, "C2": 0.27, "N6": -1.39, "C7": 0.27, "C11": 0.31, "N15": -1.09, "C16": 0.33, "Cl20": -0.58, "Cl21": -0.63}, "work_function_eV": {"the_layer_alone": 5.03, "with_it": 4.41}, "moment_of_the_cell_μB": 0.26, "wavenumbers_cm-1": "41i 31 42 55 75 91 103 116 124 139 161 174 184 200 217 223 250 262 280 301 318 324 358 372 450 509 586 865 929 993 1027 1039 1067 1089 1090 1109 1131 1199 1229 1372 1380 1399 1405 1407 1417 1421 1424 1430 1439 1442 1451 2879 2894 2910 2912 2935 2945 2980 2998 2998 3016 3034 3056", "structure_Å": "Ti1 0.00 0.00 3.22; C2 -0.27 -3.16 3.24; H3 -0.29 -3.21 4.33; H4 -0.77 -4.05 2.81; H5 0.78 -3.14 2.90; N6 -0.97 -1.92 2.79; C7 -2.33 -1.89 3.39; H8 -2.89 -2.80 3.11; H9 -2.89 -1.02 3.03; H10 -2.24 -1.86 4.49; C11 -0.95 2.75 3.39; H12 -1.90 3.20 3.04; H13 -0.21 2.85 2.58; H14 -0.59 3.33 4.26; N15 -1.16 1.36 3.76; C16 -2.16 1.23 4.82; H17 -2.23 0.20 5.17; H18 -3.14 1.56 4.44; H19 -1.88 1.87 5.67; Cl20 0.60 -0.84 5.25; Cl21 2.21 0.95 3.11; Si(l) -0.04 0.48 0.45; Si(l) -0.98 -1.86 0.94; Si(l) 1.92 1.94 0.93"}}, "notes": ["Ti(N(CH3)2)2Cl2* is bound differently on the clean face (Ti to 2 Si and 1 Ti; N to 1 Si (×2)), so the two faces' values are of unlike states.", "Ti(N(CH3)2)2Cl2* is taken as it lands from the gas, with no full bond from its Ti to the slab. A form with one may be much lower, and may be the one in which it lands on another face.", "In RPBE the reactant lies above the free molecule at this structure, so barriers and rates from that state mean little there."], "run_times": ["a search for a fragment's layers with the learned potential PET-MAD (102 atoms): 2,171 s on 16 vCPUs (AMD EPYC).", "anneals by molecular dynamics, and relaxations with a learned potential, and not DFT (84 atoms): 143 s on one shared H100.", "relaxations with a learned potential, and not DFT (84 atoms): 1 s on one shared H100.", "rev-vdW-DF2 relaxation of a slab in our DFT code, 3 runs (84 atoms): 50 to 68 s each on 16 vCPUs (AMD EPYC).", "rev-vdW-DF2 single point on a slab in our DFT code, with a search for lower electronic states, 4 runs (84 to 105 atoms): 19 to 924 s each on 16 vCPUs (AMD EPYC, Intel Xeon).", "a search for a fragment's poses with the learned potential PET-MAD (105 atoms): 977 s on 16 vCPUs (AMD EPYC).", "a search for a step's saddles with the learned potential PET-MAD, 2 runs (105 atoms): 1,763 to 2,893 s each on 16 vCPUs (Intel Xeon).", "rev-vdW-DF2 search for a saddle and its ends in our DFT code, with the learned potential PET-MAD choosing the steps, 2 runs (105 atoms): 401 to 1,858 s each on 16 vCPUs (AMD EPYC, Intel Xeon).", "r²SCAN+rVV10 single point on a slab in our DFT code, with a search for lower electronic states (84 atoms): 252 s on 16 vCPUs (Intel Xeon).", "optB88-vdW single point on a slab in our DFT code, with a search for lower electronic states (84 atoms): 48 s on 16 vCPUs (AMD EPYC).", "RPBE single point on a slab in our DFT code, with a search for lower electronic states (84 atoms): 47 s on 16 vCPUs (Intel Xeon).", "r²SCAN+rVV10 single point on a slab in our DFT code, with a search for lower electronic states (105 atoms): 250 s on 32 vCPUs (AMD EPYC).", "optB88-vdW single point on a slab in our DFT code, with a search for lower electronic states (105 atoms): 158 s on 32 vCPUs (AMD EPYC).", "RPBE single point on a slab in our DFT code, with a search for lower electronic states (105 atoms): 117 s on 32 vCPUs (AMD EPYC).", "rev-vdW-DF2 force constants of an adsorbate by finite differences in our DFT code, 4 runs (105 atoms): 1,008 to 1,603 s each on 16 vCPUs (Intel Xeon)."]}